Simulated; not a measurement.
{"formula": "Ti6PdGaN2", "space_group": "Fm-3m", "property": "relaxed structure and formation energy", "method": {"name": "r²SCAN", "program": "dft", "known_error": "On compounds other than oxides and halides in our tests, it missed measured formation enthalpies by 0.06 eV per atom and volumes by 1.6% on average. Its competing phases and elements may have used any of our builds. Put on one zero, their energies agreed within 0.13 meV per atom in nine of ten, but about one magnetic run in fifty ended in another state."}, "notes": ["A learned potential took the relaxation's first steps, and DFT finished it. No distortion of lower symmetry was looked for, except any that an order of spins or orbitals brings, so the crystal may be unstable against one.", "The hull is built from a list of measured and predicted phases of these elements, in the same method. Most of those were relaxed by a learned potential and then loosely by DFT, which in a few left the potential's cell as it was.", "In our tests the cohesive energies of 22 transition metals missed by 0.4 eV per atom on average, and a compound carries its elements' errors in proportion.", "The states at the Fermi level are averaged over about 0.1 eV.", "Our list of phases has no other structure of this formula, so none was compared."], "caution": "Some of these results are doubtful; see the notes after them.", "values": {"formation_energy_eV_per_atom": -1.112, "energy_above_hull_meV_per_atom": 37, "cohesive_energy_eV_per_atom": 5.57, "band_gap_eV": 0.0, "states_at_fermi_level_per_eV_per_atom": 0.77, "unenhanced_sommerfeld_coefficient_mJ_per_K2_per_mol_of_atoms": 1.82, "density_g_per_cm3": 5.95, "volume_Å3_per_atom": 13.7, "magnetic_order": "ferromagnetic", "kind_of_order_is_decided_in_this_method": false, "net_moment_μB_per_formula_unit": 1.67, "dimensions_of_bonding": 3, "is_polar": false, "nearest_neighbours_Å": {"Ti–N": 2.05, "Ti–Ga": 2.89, "Ti–Pd": 2.89}, "neighbours": {"Ti": "2 N at 2.05 Å (180° apart), 2 Pd at 2.89 Å, 8 Ti at 2.89 Å and 2 Ga at 2.89 Å", "Pd": "12 Ti at 2.89 Å [cuboctahedron]", "Ga": "12 Ti at 2.89 Å [cuboctahedron]", "N": "6 Ti at 2.05 Å [NTi₆ octahedron]"}, "lowest_mixture_of_other_formulas": [{"formula": "Ti3GaN", "space_group": "Cmcm", "share_of_atoms": 0.5, "formation_energy_eV_per_atom": -1.175, "structure_is_from": "OQMD"}, {"formula": "Ti3PdN", "space_group": "Imma", "share_of_atoms": 0.5, "formation_energy_eV_per_atom": -1.123, "structure_is_from": "Alexandria"}], "energy_above_that_mixture_meV_per_atom": 37}, "structure": {"cell": {"a": 8.184}, "sites": [["Ti", "24d", 0, 0.25, 0.25], ["Pd", "4a", 0, 0, 0], ["Ga", "4b", 0.5, 0.5, 0.5], ["N", "8c", 0.25, 0.25, 0.25]], "relaxed_in": "r²SCAN", "before_relaxation": {"source": "a calculated one, made by putting other elements into a structure from the Materials Project or the Crystallography Open Database and relaxing it with the learned potential PET-OMat", "space_group": "Fm-3m", "cell": {"a": 8.221}, "sites": [["Ti", "24d", 0, 0.25, 0.25], ["Pd", "4a", 0, 0, 0], ["Ga", "4b", 0.5, 0.5, 0.5], ["N", "8c", 0.25, 0.25, 0.25]]}}, "notes_on_the_results": {"notes": ["The formation energy is relative to ω-Ti (lower in r²SCAN than its usual form), fcc Pd (ferromagnetic in r²SCAN, unlike the real metal; the moments lower that metal by about 10 meV per Pd atom), α-Ga and N₂ molecules.", "The magnetic order is undecided, since the lowest states are too close to rank with confidence. DFT often gives a metal weak moments that the real one lacks, so this one's may not be real."]}, "run_times": {"relaxation_and_ground_state": ["The learned potential PET-MAD, first guess at the structure, which DFT may not use (10 atoms): 12 s on 4 vCPUs (Intel Xeon).", "r²SCAN single point, 13 runs: from 5 s (10 atoms, 6×6×6 k-mesh, spin-polarised, light settings) to 73 s (20 atoms, 108 k-points, spin-polarised, light settings) on 4 vCPUs, summing to 5.8 min.", "r²SCAN single point (20 atoms, 108 k-points, spin-polarised, light settings): 29 s on 16 vCPUs (AMD EPYC).", "r²SCAN relaxation (10 atoms, 7×7×7 k-mesh, spin-polarised, 5 steps): 12 s on 4 vCPUs (Intel Xeon 6975P-C).", "r²SCAN single point with band energies (10 atoms, 9×9×9 k-mesh, bands at 72 k-points, spin-polarised): 37 s on 4 vCPUs (Intel Xeon).", "Together these used 35 vCPU-minutes."]}}